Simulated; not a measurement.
{"formula": "BaAl2Si3O4N4", "space_group": "Cmc2_1", "property": "piezoelectric response", "method": {"name": "r²SCAN, from the Berry phases and stresses of strained cells, the Born charges and the vibrations at Γ, at 0 K", "program": "dft", "known_error": "In our tests of r²SCAN on three crystals like wurtzite, d₃₃ was 2 to 20% from the measured one, and a soft crystal's coefficients, or those whose electrons' and atoms' parts largely cancel, can be much further off."}, "notes": ["The remaining notes are on the crystal's structure and ground state.", "The gap in r²SCAN is typically 20 to 30% too narrow, by our tests."], "caution": "Some of these results are doubtful; see the notes after them.", "structure": {"cell": {"a": 5.729, "b": 13.524, "c": 9.508}, "sites": [["Ba", "4a", 0, 0.0165, 0], ["Al", "4a", 0, 0.2873, 0.0377], ["Al", "4a", 0, 0.4736, 0.2541], ["Si", "4a", 0, 0.298, 0.4853], ["Si", "8b", 0.2445, 0.3265, 0.7606], ["O", "4a", 0, 0.4068, 0.4104], ["O", "4a", 0, 0.4068, 0.1016], ["O", "8b", 0.2494, 0.0502, 0.2592], ["N", "4a", 0, 0.2081, 0.35], ["N", "4a", 0, 0.2874, 0.8446], ["N", "8b", 0.246, 0.2893, 0.5881]], "relaxed_in": "r²SCAN", "starting_structure": "a calculated one from the Open Quantum Materials Database"}, "values": {"largest_longitudinal_e_C_per_m2": null, "largest_longitudinal_d_pC_per_N": null, "largest_shear_d_pC_per_N": null, "size_of_hydrostatic_d_pC_per_N": null, "largest_longitudinal_g_mV_m_per_N": null, "largest_thickness_coupling_k2_percent": null, "largest_shear_thickness_coupling_k2_percent": null, "largest_clamped_film_e31f_C_per_m2": null, "largest_harvesting_figure_GPa": null, "e_C_per_m2": null, "d_pC_per_N": null}, "ground_state": {"method": "r²SCAN", "program": "dft", "energy_above_hull_meV_per_atom": 0, "magnetic_order": "none"}, "notes_on_the_results": {"notes": ["No reliable coefficients were found. A vibration at Γ is imaginary, at 33i cm⁻¹, so in r²SCAN the crystal would distort, unless zero-point motion or heat holds it. The response to a strain is given only at a minimum. That vibration's kinetic energy is 76% Ba and 20% O. Moving the atoms along the vibration at 33i cm⁻¹ would lower the space group to P2_1."]}, "run_times": {"this_property": ["r²SCAN DFPT Γ-point phonons, permittivity and Born charges with their ground state (28 atoms, 32 k-points, further k-points of its own for the field's response): 57 s on 16 vCPUs (AMD EPYC)."]}}